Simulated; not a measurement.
{"formula": "Mg14ZrCu", "space_group": "P-6m2", "property": "optical response and colour of a metal", "method": {"name": "r²SCAN", "program": "dft", "known_error": "In our tests on 21 metals, its reflectance near 633 nm missed the measured one by 4 percentage points in the median, but by 19 to 28 in copper, TiN and AuAl₂, and in an earlier test by 38 in VN."}, "notes": ["The spectrum is that of independent particles, without local fields or spin–orbit coupling. The free electrons' damping isn't calculated, but taken as 0.1 eV. The transitions between bands are smeared by 0.1 eV, and their lifetimes, which would smooth peaks and dips, are left out.", "A reflectance is a flat surface's at normal incidence, and the colour is that of its mirror reflection in daylight. They and ε are means over polarisations. The film is free-standing and has that mean ε, and the sunlight is AM1.5G. The sphere is far smaller than the wavelength, and a value for a range is a mean over photon energy. The dip is the lowest clear local minimum from 390 to 750 nm, and its place is only rough.", "The lowest plasmon is taken as the first energy at which ε₁ rises through zero with an ε₂ under 2, or under 5 if that zero is sharp. The strongest peak of energy loss can lie far higher. Over 8 eV ε₁ often grazes zero, so the plasmon can be many eV wide, and another zero could have counted. Its energy hasn't been tested against measurement."], "structure": {"cell": {"a": 6.309, "c": 9.993}, "sites": [["Mg", "2g", 0, 0, 0.2392], ["Mg", "3j", 0.8275, 0.1725, 0], ["Mg", "3k", 0.8362, 0.1638, 0.5], ["Mg", "6n", 0.4935, 0.5065, 0.2585], ["Zr", "1c", "1/3", "2/3", 0], ["Cu", "1d", "1/3", "2/3", 0.5]], "relaxed_in": "r²SCAN", "starting_structure": "a calculated one from the Alexandria database"}, "values": {"unscreened_plasma_energy_of_free_electrons_eV": 4.01, "least_unscreened_plasma_energy_over_polarisations_eV": 3.0, "polarisation_of_plasmon_and_onset": "across c", "lowest_plasmon_eV": 11.5, "interband_onset_eV": null, "reflectance_percent": {"450 nm": 75, "550 nm": 75, "633 nm": 78, "650 nm": 78}, "permittivity_at_633_nm": {"ε1": -22, "ε2": 19}, "dip_in_reflectance": {"wavelength_nm": 480, "reflectance_percent": 73}, "interband_ε2": {"0.5 eV": 128, "0.75 eV": 94, "1 eV": 76, "1.25 eV": 50, "1.5 eV": 35, "2 eV": 18, "3 eV": 8.0, "5 eV": 1.5}, "plasmonic_quality_−ε1/ε2_at_633_nm": 1.2, "colour_CIELAB": {"L*": 90, "a*": 2, "b*": 1, "C*": 2}, "sunlight_absorbed_by_an_opaque_piece_percent": 22, "daylight_through_a_10_nm_film_percent": 21, "width_of_hyperbolic_range_eV": 0.0, "absorption_of_a_small_sphere_in_water_um2_per_um3": {"400 to 700 nm": 11, "700 to 1350 nm": 2.4}, "mean_interband_ε2_from_800_to_2500_nm": 72}, "ground_state": {"method": "r²SCAN", "program": "dft", "energy_above_hull_meV_per_atom": 62, "magnetic_order": "none"}, "notes_on_the_results": {"notes": ["The free electrons' plasma energy is 4.01 eV (4.4 across c and 3.0 along c). The plasmon is given for light polarised across c, where the crystal conducts best. With the transitions between bands, the lowest plasmon lies at 11.50 eV, where that polarisation's ε₁ rises through zero and ε₂, with the free electrons' part, is 0.19.", "For light polarised across c, the ε₂ of the transitions between bands is already over 1 at 0.3 eV, the lowest energy that is looked at, so no onset is given. A clear window, in which it stays under 1 just above the plasmon, is looked for only where the plasmon lies under 5 eV.", "At 633 nm, depending on the polarisation, it reflects 77% across c and 80% along c, a contrast of 3 points.", "The absorption of a small sphere of it in water has no strong, clear peak between 0.5 and 5 eV, but rises to 237 μm² per μm³ by 5 eV. The sphere's plasmon needs ε₁ near −3.5 and a small ε₂.", "From 0.39 eV to 0.95 eV, ε₁ is negative for one polarisation and positive for another. But to count as hyperbolic it has to be larger in size than ε₂ in both, and no such range is 0.05 eV wide. Within that stretch it comes nearest at 0.60 eV, where ε is −66 + 124i across c and 39 + 97i along c."]}, "run_times": {"this_property": ["r²SCAN single point with independent-particle optics (16 atoms, 245 k-points, 194 bands, k·p interpolation between the k-points): 2.5 min on 4 vCPUs (AMD EPYC)."]}}